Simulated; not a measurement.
{"formula": "Ba2PtAuN", "space_group": "P4/mmm", "property": "band gap", "method": {"name": "HSE06, without phonons or spin–orbit coupling, but for the values that name the coupling", "program": "dft", "known_error": "In our tests HSE06 closed several narrow gaps, of up to 0.3 eV, and an optical one of 0.75 eV. A zero can also be false where the real crystal has a lower symmetry."}, "notes": ["The calculation keeps the crystal's symmetry, so it could miss a gap that needs orbitals or charges to order, or atoms to pair."], "values": {"band_gap_eV": 0.0, "band_gap_with_spin_orbit_eV": 0.0}, "structure": {"cell": {"a": 5.709, "c": 3.825}, "sites": [["Ba", "2e", 0, 0.5, 0.5], ["Pt", "1a", 0, 0, 0], ["Au", "1c", 0.5, 0.5, 0], ["N", "1b", 0, 0, 0.5]], "relaxed_in": "r²SCAN+rVV10", "starting_structure": "a calculated one from the Alexandria database"}, "ground_state": {"method": "r²SCAN+rVV10", "program": "dft", "energy_above_hull_meV_per_atom": 19, "band_gap_eV": 0.0, "band_gap_with_spin_orbit_eV": 0.0, "magnetic_order": "none"}, "notes_on_the_results": {"notes": ["When HSE06 is made self-consistent with spin–orbit coupling, there is still no gap."]}, "run_times": {"this_property": ["HSE06 single point with band energies (5 atoms, 175 k-points, bands at 8 k-points): 21 s on 16 vCPUs (AMD EPYC).", "HSE06 single point (5 atoms, 175 k-points): 13 s on 16 vCPUs (AMD EPYC).", "r²SCAN+SOC single point with band energies (5 atoms, 192 k-points, with a search for the band edges over many further k-points): 10 s on 16 vCPUs (AMD EPYC).", "HSE06+SOC single point with band energies (5 atoms, 175 k-points, bands at 4 k-points): 86 s on 16 vCPUs (AMD EPYC).", "r²SCAN single point, 2 runs (5 atoms): 6 s (72 k-points) and 13 s (648 k-points) on 4 vCPUs (AMD EPYC).", "r²SCAN single point with band energies (5 atoms, 350 k-points, bands at 165 k-points): 12 s on 4 vCPUs (AMD EPYC).", "Together these used 37 vCPU-minutes."]}}